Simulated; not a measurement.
{"formula": "Ti6CrSn2", "space_group": "P-62m", "property": "electric field gradients and quadrupole couplings", "method": {"name": "r²SCAN", "program": "dft", "known_error": "In our tests on 74 crystals, none a known magnet or with a U, 83 quadrupole couplings lay typically 10% from the measured ones, but small ones can be far off, and in four salts with nearly degenerate d orbitals Fe's Mössbauer splittings were mostly 1.6 to 3 times too large."}, "notes": ["The gradients are for atoms at rest. Vzz is the tensor's principal value of largest size. A coupling is the size of eQVzz/h, for the isotope's tabulated quadrupole moment Q (Stone, IAEA, INDC(NDS)-0833, 2021). A site's number counts its element's sites in the structure's order.", "Spin–orbit coupling is left out, which can move the gradients at and beside Sn. In our tests it moved some heavy elements' by next to nothing, and Bi's in Bi₂Se₃ by over half.", "The remaining notes are on the crystal's structure and ground state.", "r²SCAN puts the magnetic metals Cr, Fe and Co too low in energy beside many of their compounds, so one that has been made can seem unstable, most of all where that element is among its competing phases.", "A non-collinear magnetic order, of which none was calculated, may be lower.", "r²SCAN can give a metal moments that are too large, or that the real one lacks, and can choose the wrong order."], "caution": "Some of these results are doubtful; see the notes after them.", "values": {"sites": {"Ti1": {"Vzz_1e21_V_per_m2": 3.35, "asymmetry": 0.03, "Vzz_axis": "at right angles to c", "isotope": "49Ti", "quadrupole_coupling_size_MHz": 20.0, "highest_NQR_line_MHz": 4.29}, "Ti2": {"Vzz_1e21_V_per_m2": -1.84, "asymmetry": 0.82, "isotope": "49Ti", "quadrupole_coupling_size_MHz": 11.0, "highest_NQR_line_MHz": 2.19}, "Cr": {"Vzz_1e21_V_per_m2": 5.98, "asymmetry": 0.0, "isotope": "53Cr", "quadrupole_coupling_size_MHz": 21.7, "highest_NQR_line_MHz": 10.8}, "Sn": {"Vzz_1e21_V_per_m2": 20.1, "asymmetry": 0.03}}}, "structure": {"cell": {"a": 7.643, "c": 3.206}, "sites": [["Ti", "3f", 0.3643, 0, 0], ["Ti", "3g", 0.7476, 0, 0.5], ["Cr", "1a", 0, 0, 0], ["Sn", "2d", "1/3", "2/3", 0.5]], "relaxed_in": "r²SCAN", "starting_structure": "a calculated one from the Alexandria database"}, "ground_state": {"method": "r²SCAN", "program": "dft", "energy_above_hull_meV_per_atom": 86, "magnetic_order": "antiferromagnetic"}, "notes_on_the_results": {"notes": ["At Cr and Sn, a coarser mesh of k-points may change the gradient by up to a quarter, or by 0.04 × 10²¹ V/m² where it is small.", "The gradients are those of the magnetic state, whose order, uneven filling of the orbitals or slight distortion can give a site a gradient or an asymmetry that the structure's symmetry forbids. Where it makes a site's atoms differ, the largest is given. Vzz runs from +3.14 to +3.35 at Ti1 and from −1.84 to +1.75 at Ti2. An NQR line leaves out the hyperfine field of that order, which would split it.", "Where the asymmetry is near 1, Vzz's sign and axis say little.", "The remaining notes are on the crystal's structure and ground state.", "In its magnetic order, a distortion strains the crystal by up to 0.3% and shifts atoms by up to 0.03 Å, which is averaged out in the structure that is given."]}, "run_times": {"this_property": ["r²SCAN single point with electric field gradients, 2 runs (18 atoms, spin-polarised): 2.4 min (300 k-points) and 4.3 min (600 k-points) on 16 vCPUs (AMD EPYC)."]}}